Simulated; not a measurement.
{"formula": "MgHg4Te5", "space_group": "I-4m2", "property": "electric field gradients and quadrupole couplings", "method": {"name": "r²SCAN+rVV10", "program": "dft", "known_error": "These runs use's own PAW data, which differ from the ground state's."}, "notes": ["The gradients are for atoms at rest. Vzz is the tensor's principal value of largest size. A coupling is the size of eQVzz/h, for the isotope's tabulated quadrupole moment Q (Stone, IAEA, INDC(NDS)-0833, 2021). A site's number counts its element's sites in the structure's order.", "Spin–orbit coupling is left out, which can move the gradients at and beside Hg and Te. In our tests it moved some heavy elements' by next to nothing, and Bi's in Bi₂Se₃ by over half.", "The remaining notes are on the crystal's structure and ground state.", "With spin–orbit coupling a gap in r²SCAN+rVV10 is usually too narrow, so it needn't be nearer the real one than the gap without."], "caution": "Some of these results are doubtful; see the notes after them.", "values": {"sites": {"Mg": {"Vzz_1e21_V_per_m2": 0.22, "asymmetry": 0.0, "isotope": "25Mg", "quadrupole_coupling_size_MHz": 1.08, "highest_NQR_line_MHz": 0.323}, "Hg1": {"Vzz_1e21_V_per_m2": 0.189, "asymmetry": 0.1, "Vzz_axis": "at right angles to c", "isotope": "201Hg", "quadrupole_coupling_size_MHz": 1.77, "highest_NQR_line_MHz": 0.885}, "Hg2": {"Vzz_1e21_V_per_m2": 0.53, "asymmetry": 0.11, "Vzz_axis": "at right angles to c", "isotope": "201Hg", "quadrupole_coupling_size_MHz": 4.96, "highest_NQR_line_MHz": 2.49}, "Te1": {"Vzz_1e21_V_per_m2": 0.083, "asymmetry": 0.0}, "Te2": {"Vzz_1e21_V_per_m2": -17.9, "asymmetry": 0.96}, "Te3": {"Vzz_1e21_V_per_m2": 0.22, "asymmetry": 0.72}}}, "structure": {"cell": {"a": 4.612, "c": 32.401}, "sites": [["Mg", "2a", 0, 0, 0], ["Hg", "4e", 0, 0, 0.1996], ["Hg", "4e", 0, 0, 0.401], ["Te", "2c", 0, 0.5, 0.25], ["Te", "4f", 0, 0.5, 0.0481], ["Te", "4f", 0, 0.5, 0.6493]], "relaxed_in": "r²SCAN+rVV10", "starting_structure": "a calculated one from the Materials Project"}, "ground_state": {"method": "r²SCAN+rVV10", "program": "dft", "energy_above_hull_meV_per_atom": 7, "magnetic_order": "none"}, "notes_on_the_results": {"notes": ["We haven't compared a gradient at Hg1 and Hg2 with measurement, so the known error doesn't cover it.", "Where the asymmetry is near 1, Vzz's sign and axis say little.", "The remaining notes are on the crystal's structure and ground state.", "In r²SCAN+rVV10, a gap as narrow as this crystal's is often half the real one, or less."]}, "run_times": {"this_property": ["r²SCAN+rVV10 single point with electric field gradients (10 atoms, 128 k-points): 31 s on 4 vCPUs (Intel Xeon)."]}}